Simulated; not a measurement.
{"formula": "La2Ti2O7", "space_group": "P2_1", "property": "the electronic and static permittivities, Born charges and optical vibrations at Γ", "method": {"name": "the dielectric response, starting from the crystal as relaxed in r²SCAN+rVV10", "program": "our DFT code", "run_in": "r²SCAN+rVV10", "as_run": ["Our DFT code calculated the response to a field by perturbation theory in r²SCAN, and the vibrations at Γ from displacements in r²SCAN+rVV10, for the relaxed crystal."], "by_quantity": ["birefringence: r²SCAN, of the electrons alone, at long wavelengths; in size", "electronic permittivity: r²SCAN", "refractive index: r²SCAN, of the electrons alone, at long wavelengths"], "in_general": "Perturbation theory gives the electronic permittivity and, except in most magnets, the Born charges. Where it can't take the ground state's functional, another stands in. Harmonic vibrations give the ions' part. Against measurements, r²SCAN's electronic permittivity was typically 5% off (HSE06's 2%), at worst 31% high or 66% low, and the top frequency 3%. Across 120 crystals, r²SCAN's static permittivity was typically 4% off below 20, and 21% above. Our DFT code gives the electrons' response and force constants. A repeat uses VASP. Our own scripts take slopes where runs give only forces or Berry phases, impose symmetry and sum rules, find the modes, and apply Gonze and Lee's formulas."}, "notes": ["Our DFT code calculated the response to a field by perturbation theory in r²SCAN, and the vibrations at Γ from displacements in r²SCAN+rVV10, for the relaxed crystal."], "values": {"electronic_permittivity": "5.21 (in r²SCAN)", "static_permittivity": 55.5, "refractive_index": "2.282 (in r²SCAN)", "birefringence": "0.107 (in r²SCAN)", "lowest_optical_vibration_at_Γ_in_cm⁻¹": 37, "highest_vibration_at_Γ_without_the_longitudinal_shift_in_cm⁻¹": 800, "highest_vibration_at_Γ_with_the_longitudinal_shift_in_cm⁻¹": 826}, "structure": {"cell": {"a": 7.782, "b": 5.54, "c": 12.992, "beta": 98.63}, "sites": [["La", "2a", 0.1477, 0, 0.084], ["La", "2a", 0.2263, 0.5857, 0.4015], ["La", "2a", 0.2791, 0.0913, 0.6147], ["La", "2a", 0.3504, 0.5408, 0.8904], ["Ti", "2a", 0.0317, 0.5802, 0.6191], ["Ti", "2a", 0.0783, 0.0509, 0.8234], ["Ti", "2a", 0.4171, 0.5474, 0.1734], ["Ti", "2a", 0.4724, 0.0814, 0.3793], ["O", "2a", 0.0318, 0.3232, 0.5172], ["O", "2a", 0.0304, 0.8902, 0.6864], ["O", "2a", 0.0875, 0.7897, 0.9089], ["O", "2a", 0.1025, 0.38, 0.7272], ["O", "2a", 0.1211, 0.2716, 0.9313], ["O", "2a", 0.1741, 0.6265, 0.1954], ["O", "2a", 0.2233, 0.0467, 0.3923], ["O", "2a", 0.2734, 0.6529, 0.5936], ["O", "2a", 0.3274, 0.0175, 0.809], ["O", "2a", 0.3838, 0.2769, 0.1004], ["O", "2a", 0.4024, 0.7629, 0.0605], ["O", "2a", 0.4385, 0.3944, 0.3148], ["O", "2a", 0.4773, 0.3226, 0.519], ["O", "2a", 0.4883, 0.8858, 0.2698]], "relaxed_in": "r²SCAN+rVV10", "starting_structure": "a measured one from the Crystallography Open Database"}, "notes_on_the_results": {"notes": ["Electronic permittivity ε∞, with the ions held: 5.32 along b, and from 4.90 to 5.39 in the plane of a and c, with a mean of 5.21. Well below the gap and above the vibrations, the mean gives a refractive index of 2.282, and the birefringence is 0.107.", "Born charges in e, as means over directions, with their range over an element's sites: La +4.11 to +4.50, Ti +5.51 to +5.64, O −3.04 to −2.58.", "Static permittivity, with the ions free and the cell held: 49.9 along b, and from 39.8 to 76.8 in the plane of a and c, with a mean of 55.5. Of the 50.3 that the ions add to the mean, 8.91 comes from the vibration at 189 cm⁻¹ (kinetic energy 51% Ti and 42% O), 4.94 from that at 49 cm⁻¹ (78% La and 15% O) and 4.45 from that at 37 cm⁻¹ (74% La, 16% O and 10% Ti). The polar vibrations' mean frequency, weighted by what each adds and taken over inverse squares, is 83 cm⁻¹.", "Optical vibrations at Γ, without the longitudinal shift, run from 37 to 800 cm⁻¹, and number 129. The lowest one's kinetic energy is 74% La, 16% O and 10% Ti, and the highest one's 88% O and 12% Ti. With the field that a long polar wave brings, the highest frequency in any direction is 826 cm⁻¹, and that vibration's kinetic energy is 80% O and 20% Ti."]}, "run_times": {"this_calculation": ["Our DFT code, r²SCAN+rVV10 finite-difference Γ-point phonons with their ground state (44 atoms, 18 k-points): 17 min on 16 vCPUs (AMD EPYC).", "Our DFT code, r²SCAN DFPT permittivity and Born charges with their ground state (44 atoms, 18 k-points, further k-points of its own for the field's response): 35 s on 16 vCPUs (AMD EPYC).", "Together these used 4.7 vCPU-hours."]}}